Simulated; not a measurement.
{"material": "amorphous Zr₉₃Ta₇ oxide", "family": "amorphous high-κ oxides", "design": {"base": "Zr", "second": "Ta", "second_percent": 7, "third": null, "third_percent": 0, "fourth": null, "fourth_percent": 0, "nitrogen": 0}, "nominal_atomic_percent": {"O": 67.05, "Ta": 2.31, "Zr": 30.64}, "method": "The learned potential PET-MAD-S 1.6 cooled 6 melts of about 100 atoms (starting temperature 3500 to 3900 K) at 77 to 250 K/ps, with its pressure corrected to DFT's, to 45% of their starting temperature, and then to 300 K in a few ps. r²SCAN+rVV10 then relaxed each glass's atoms and volume at 0 K. Springs kept the hot anions from pairing. So fast a quench leaves more disorder than a real glass has, and the composition may really crystallise or unmix. VASP then calculated the cells in r²SCAN+rVV10 at one k-point, without spin. A cell counts as relaxed if no force is over 0.15 eV/Å. A learned potential proposes how the ions follow a strain or a field, and directions in which it slides are pinned. That can leave one cell's modulus a fifth too high. The moduli are Voigt's averages, an upper bound. Neighbours are counted within 1.32 times the cation's usual distance to its three nearest anions, and their means are over the cations. The mean bond length averages each kind of bond's median. The formation energy is from the elements' crystals and molecules, whose runs had their own cutoff and k-meshes, with no correction. The electrons' responses are plain r²SCAN's. The spectrum is of independent electrons on a finer mesh, with the empty bands raised by HSE06's shift. Tauc's line is fitted where α is 30,000 to 200,000 per cm, and no gap is given where it ends well below the cells' lowest transitions. The index is at 633 nm, from ε∞ in a finite field, with that spectrum's dispersion.", "check_against_measurements": {"summary": "Against measurements on dense films and bulk glasses of oxides and oxynitrides, this method's mean error, and its root-mean-square error in a change, were: density 1% low and 5% (45 cases); Young's modulus 18% low and 21% (29 cases); index 1% high and 3% (34 cases); dielectric constant κ 3% low and 37% (76 cases); Tauc gap 13% low and 23% (31 cases, and 1 with no value). Over amorphous materials of all sorts, they were 1% high and 2% for 50 bond lengths, and 1% high and 13% for 53 coordination numbers. No formation energy or thermal conductivity was compared.", "properties": {"density": {"bar": "met", "least_change_taken_as_resolved": "12%"}, "Young's modulus": {"bar": "missed, with an error in a change of 21% (23% among films), against a bar of 11% and 64% for predicting no change", "least_change_taken_as_resolved": "26%"}, "refractive index": {"bar": "missed, with an error in a change of 4.1% among films, against a bar of 3.5% and 19% for predicting no change", "least_change_taken_as_resolved": "7%"}, "dielectric constant κ": {"bar": "missed, with an error in a change of 37% (45% among films), against a bar of 15% and 90% for predicting no change", "least_change_taken_as_resolved": "57%"}, "Tauc gap": {"bar": "missed, with an error in a change of 23%, against a bar of 9% and 39% for predicting no change", "least_change_taken_as_resolved": "26%"}, "mean bond length": {"bar": "missed, with an error in a change of 2.7% among films, against a bar of 2% and 22% for predicting no change", "least_change_taken_as_resolved": "4%"}, "mean coordination number": {"bar": "missed, with an error in a change of 13% (15% among films), against a bar of 10% and 69% for predicting no change", "least_change_taken_as_resolved": "17%"}}}, "known_limit": "In the comparison with measurements, five of nine films with much La or Zr had a calculated κ of 1.6 to 1.8 times the measured one, though two of LaLuO₃ had a third too little. So a rise in κ that comes from adding either may not be real.", "density_g_per_cm3": {"mean": 5.775, "standard_error": 0.108, "cells": 6}, "youngs_modulus_gpa": {"mean": 129.469, "standard_error": 5.366, "cells": 6}, "refractive_index": {"mean": 2.205, "standard_error": 0.016, "cells": 4}, "static_dielectric_constant": {"mean": 24.382, "standard_error": 1.1, "cells": 4}, "tauc_gap_ev": {"mean": 5.01, "standard_error": 0.114, "cells": 4}, "mean_coordination": {"mean": 6.604, "standard_error": 0.079, "cells": 6}, "mean_bond_length_angstrom": {"mean": 2.13, "standard_error": 0.001, "cells": 6}, "formation_energy_ev_per_atom": {"mean": -3.605, "standard_error": 0.007, "cells": 6}, "reuss_lower_bound_on_youngs_modulus_gpa": 110.515, "neighbours": {"O": {"Ta": {"number": 0.214, "median_distance_angstrom": 1.99}, "Zr": {"number": 3.03, "median_distance_angstrom": 2.14}}, "Ta": {"O": {"number": 6.143, "median_distance_angstrom": 1.99}}, "Zr": {"O": {"number": 6.639, "median_distance_angstrom": 2.14}}}, "spectrum": {"note": "Near and below the gap it includes the defect states that so fast a quench leaves.", "photon_energy_ev": [4.0, 4.5, 5.0, 5.5, 6.0, 6.5, 7.0, 7.5, 8.0], "epsilon_2": [0.0, 0.0, 0.032, 0.465, 1.752, 3.656, 5.336, 6.155, 6.274]}, "notes_on_the_results": {"remarks": ["1 of the 6 melts showed Bragg peaks at first, and ended amorphous only when cooled again, faster.", "HSE06's highest filled and lowest empty levels at Γ, which may be a defect's, lie 5.03, 4.99, 4.63, 5.05 eV apart in the cells. It puts the six levels on each side of the gap 1.12 eV further apart, on average, than r²SCAN does.", "Tauc's line is fitted to the cells' mean r²SCAN spectrum of independent electrons, raised by that much, where α is 30,000 to 200,000 cm⁻¹. α first reaches 10,000 cm⁻¹ at 5.20 eV and 100,000 cm⁻¹ at 5.80 eV.", "The cells' own indices are 2.203, 2.185, 2.250, 2.179, and those cells' mean density is 5.746 g/cm³."]}, "run_times": ["melt and quench on the learned potential PET-MAD-S 1.6 (with VASP's single points, to correct its pressure), 6 runs (97 to 101 atoms): 5,037 to 8,434 s each on 4 vCPUs (AMD EPYC).", "r²SCAN+rVV10 relaxation in VASP, 6 runs (97 to 101 atoms): 297 to 1,126 s each on 16 vCPUs (AMD EPYC, Intel Xeon).", "r²SCAN response to a field in VASP, 4 runs (97 to 100 atoms): 1,077 to 2,203 s each on 16 vCPUs (AMD EPYC, Intel Xeon).", "r²SCAN+rVV10 force constants in VASP, 4 runs (97 to 100 atoms): 565 to 849 s each on 16 vCPUs (AMD EPYC).", "r²SCAN+rVV10 elastic constants in VASP, 6 runs (97 to 101 atoms): 706 to 1,399 s each on 16 vCPUs (AMD EPYC, Intel Xeon).", "HSE06 levels in VASP, 4 runs (97 to 100 atoms): 235 to 419 s each on 16 vCPUs (AMD EPYC).", "r²SCAN optical spectrum in VASP, 4 runs (97 to 100 atoms): 890 to 1,074 s each on 16 vCPUs (AMD EPYC, Intel Xeon)."]}